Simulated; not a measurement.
{"material": "amorphous Si₃N₄", "defect": "B in place of Si", "method": "These results are calculated by density functional theory, in the hybrid HSE06 unless a key names another functional. The film is modelled by 6 periodic cells, with no surface, which were chosen from 32 for a low energy, a wide gap and few dangling bonds. First learned NEP potentials quenched them from the melt at about 20 K/ps and a chosen density, with springs against gas molecules, and the learned PET-MAD-S 1.6 annealed those. r²SCAN then aged each by keeping whichever of over 100 local disturbances lowered it, and r²SCAN+rVV10 relaxed it to zero stress. Plain r²SCAN then relaxed its atoms once more. Each site is a random Si atom of a cell. The film only relaxes about the defect, and isn't melted or annealed with it, so an impurity that was there during growth may be bonded otherwise. Our plane-wave PAW DFT code relaxed each charge at fixed volume and spin, first in r²SCAN (500 eV) from distorted starts and from the neighbouring charges' structures, and then in HSE06 (450 eV) from the best of those, at Γ. Spin–orbit coupling and zero-point motion are left out. Charged cells have Kumagai and Oba's correction, and vertical levels that of Gake et al., both in our own code, with the film's dielectric constants from perturbation theory in r²SCAN, at Γ in one to three of its cells.", "known_error": "In our tests, mostly on vacancies, H and main-group guests in oxides and nitrides, a site's thermodynamic level in HSE06 moved by 0.05 eV in VASP at the same structures (root mean square), by 0.2 in a cell four times as large, and by 0.2 with 60% more starts, which moved a mean of six sites by 0.1. Most hardly moved, and a few by 1 eV or more. Those starts moved HSE06's vertical levels by 0.4 eV, and formation energies in both HSE06 and r²SCAN by 0.2, apart from two sites in Si₃N₄. Where we compared them, HSE06's gaps of such cells lay from about 1.5 eV under measured ones (SiO₂ and AlN) to about 1 over (Nb₂O₅), so whether a level near an edge is in a real film's gap isn't settled.", "check_against_measurements": "We found no measured level of an identified defect in an amorphous nitride. In HSE06, eleven vertical levels in amorphous oxides were 0.9 eV from measured absorption, photoemission and detrapping energies (root mean square), which misses our bar of 0.6, though an absorption also has the attraction that these leave out. The error in a change was 1.2 eV, against 2.1 for predicting none. HSE06's thermodynamic levels in two silicate glasses failed against redox potentials in melts: under 80% of pairs were in order, and changes were worse than predicting none. A melt compensates each charge and these cells don't, and the errors follow the defect's charge, by about 1 eV for each unit.", "definitions": "A level is the Fermi level at which two relaxed charges are equal in energy, whatever barrier lies between them. A vertical level keeps the atoms of its first charge, and has no attraction between electron and hole. Each method's edges are its own highest filled and lowest empty levels of the same cell with nothing added. They can be tail states, and they and the film's own traps can lie on the miscoordinated atoms that a fast quench leaves. U is the level at which a charge gains an electron less that at which it loses one. It is given only at sites where every carrier is on or beside the defect, and the spin on the B changes in both steps with no bond between anions made or broken, so its mean needn't be the difference of the mean levels. A carrier counts as spread if under about half of it lies in a sphere of 15 atoms' volume. So small a cell can't hold a shallow, hydrogen-like state. A state with no unpaired electron is spin-restricted. Each method has its own state of each charge, which is the lowest that it found, except that one with a spread carrier has to be 0.7 eV lower to count, and one with a carrier trapped elsewhere 0.5 eV. Charges that weren't tried can be lower, as the film itself can trap further carriers. A bond is any contact within 0.45 Å of the covalent radii's sum that no third atom bridges at over 80°. Formation energies have the Fermi level at the method's own valence edge, and exchange atoms with α-rhombohedral B and Si. They leave out what the glass itself gained, where undoing the defect shows a gain. If the B held all the change, its formal valence would be the charge plus 4. An atom's spin or share is that in its Voronoi cell.", "charges_tried": ["0", "−1"], "site": "3 of 6", "place_angstrom": [8.03, 1.26, 10.16], "bonds_of_the_Si_that_was_there_in_r2scan": "N at 1.65, N at 1.78, N at 1.79, N at 1.87 Å", "the_host_cells_atoms_by_number_of_bonds_in_r2scan": {"N": {"2": 2, "3": 58, "4": 4}, "Si": {"4": 46, "5": 2}}, "structure_before_relaxing_made_from_the_r2scan_host": {"lattice_angstrom": [[10.363, -0.041, -0.136], [-0.044, 10.863, -0.003], [-0.137, -0.004, 10.615]], "positions_angstrom": {"N1": [3.04, 2.51, 8.43], "N2": [-0.09, 9.05, 1.24], "N3": [1.96, 9.87, 6.26], "N4": [-0.07, 11.38, 4.75], "N5": [0.28, 3.41, 8.57], "N6": [6.81, 1.57, 6.49], "N7": [0.49, 6.35, 8.91], "N8": [5.92, 7.85, 3.99], "N9": [4.31, 0.57, 6.84], "N10": [3.05, 3.86, 4.14], "N11": [4.93, 1.54, 4.39], "N12": [10.06, 4.34, 0.41], "N13": [9.51, 6.53, 1.94], "N14": [2.11, 1.58, 4.83], "N15": [7.26, 5.48, 0.38], "N16": [8.99, 7.84, 4.51], "N17": [4.69, 0.67, 9.92], "N18": [4.78, 9.0, 10.05], "N19": [0.64, 0.8, 7.42], "N20": [9.69, 5.72, 6.24], "N21": [2.15, 7.24, 5.91], "N22": [6.83, 2.34, 9.8], "N23": [4.6, 6.34, 0.4], "N24": [0.63, 3.12, 2.92], "N25": [9.13, 1.8, 0.97], "N26": [2.05, 4.66, 6.71], "N27": [8.69, 7.51, 9.84], "N28": [7.23, 5.23, 6.66], "N29": [8.1, 3.93, 2.38], "N30": [4.66, 8.51, 6.81], "N31": [4.69, 3.41, 6.43], "N32": [3.4, 6.92, 8.5], "N33": [0.88, 5.75, 4.14], "N34": [4.54, 5.79, 5.53], "N35": [4.69, 3.61, 0.44], "N36": [1.81, 2.39, 0.62], "N37": [10.05, 8.76, 7.19], "N38": [7.55, 8.2, 1.79], "N39": [2.55, 10.18, 0.77], "N40": [6.65, 3.65, 4.76], "N41": [8.69, -0.62, 2.88], "N42": [6.31, 1.79, 1.8], "N43": [3.6, 1.41, 2.37], "N44": [8.1, 1.71, 3.92], "N45": [7.56, 7.81, 6.54], "N46": [8.73, 0.95, 8.56], "N47": [0.87, 8.62, 3.64], "N48": [9.04, 2.95, 6.47], "N49": [3.75, 7.38, 2.89], "N50": [0.96, 0.48, 2.42], "N51": [7.62, 5.99, 4.08], "N52": [3.59, 9.48, 4.52], "N53": [2.67, 10.45, 8.66], "N54": [5.63, 10.14, 2.57], "N55": [8.56, 5.0, 8.76], "N56": [6.17, 7.05, 8.76], "N57": [2.23, 7.42, 0.35], "N58": [7.39, 10.55, 0.2], "N59": [5.56, 5.2, 2.7], "N60": [2.22, 4.71, 9.71], "N61": [8.18, 10.38, 5.86], "N62": [0.71, 9.08, 9.41], "N63": [2.53, 4.99, 1.76], "N64": [6.62, 9.94, 8.14], "Si65": [9.86, 1.98, 7.73], "Si66": [3.51, 10.14, 10.1], "Si67": [7.54, 6.21, 9.46], "Si68": [3.42, 2.16, 3.93], "Si69": [7.61, 0.29, 7.33], "Si70": [-0.07, 7.1, 3.56], "Si71": [3.61, 1.02, 8.36], "Si72": [1.25, 0.56, 5.87], "Si73": [4.93, 6.43, 3.76], "Si74": [6.28, 8.32, 7.52], "Si75": [5.98, 10.22, 9.72], "Si76": [1.0, 5.84, 5.91], "Si77": [5.22, 0.94, 2.8], "Si78": [3.81, 9.92, 6.21], "Si79": [7.52, 7.58, 3.44], "Si80": [2.05, 8.69, 4.9], "Si81": [8.7, 0.21, 4.36], "Si82": [7.75, 2.52, 5.39], "Si83": [1.98, 3.71, 8.28], "Si84": [2.07, 6.41, 9.5], "Si85": [8.74, 4.54, 7.14], "Si86": [10.15, 4.77, 9.37], "Si87": [2.92, 3.82, 0.46], "Si88": [9.01, 7.86, 0.9], "Si89": [2.27, 0.89, 1.43], "Si90": [0.0, 9.91, 2.71], "Si91": [6.99, 4.6, 3.44], "Si92": [5.61, 5.08, 0.93], "Si93": [0.8, 1.6, 3.7], "Si94": [5.21, 1.77, 6.05], "Si95": [1.71, 4.5, 3.22], "Si96": [7.26, 9.9, 1.81], "Si97": [1.07, 9.98, 7.97], "Si98": [3.63, 7.11, 6.8], "Si99": [0.2, 2.86, 1.2], "Si100": [5.88, 4.57, 6.0], "Si101": [3.42, 4.32, 5.73], "Si102": [7.94, 2.22, 2.23], "Si103": [5.66, 2.2, 0.15], "Si104": [3.22, 6.58, 1.46], "Si105": [8.75, 5.05, 1.27], "Si106": [8.83, 8.81, 6.04], "Si107": [4.71, 7.31, 9.63], "Si108": [1.38, 8.93, 0.37], "Si109": [10.0, 7.84, 8.69], "Si110": [8.15, 6.4, 5.68], "Si111": [4.7, 8.87, 3.36], "B112": [8.03, 1.26, 10.16]}}, "gap_in_hse06_ev": 4.19, "gap_in_r2scan_ev": 3.3, "levels": [{"charges": "0/−1", "above_valence_edge_in_hse06_ev": 1.27, "below_conduction_edge_in_hse06_ev": 2.92, "above_valence_edge_in_r2scan_ev": 0.7, "notes_on_hse06": ["Here the spin changes on the atoms beside the B, and hardly on the B itself."]}], "vertical_levels": [{"from_charge": "0", "to_charge": "−1", "above_valence_edge_in_hse06_ev": 2.21, "below_conduction_edge_in_hse06_ev": 1.98}, {"from_charge": "−1", "to_charge": "0", "above_valence_edge_in_hse06_ev": 0.37, "below_conduction_edge_in_hse06_ev": 3.81}], "states_in_hse06": [{"charge": "0", "unpaired_electrons": 1, "carriers": "on or beside the defect", "lowest_of_the_charges_tried_at_fermi_levels": "below 1.27 eV", "formation_energy_in_r2scan_ev": 2.57, "bonds_of_the_added_B": "N at 1.42, N at 1.54, N at 1.56 Å", "atoms_with_most_spin": [{"atom": "N22", "spin": 0.78, "from_the_added_atom_angstrom": 1.4, "bonds": "B at 1.42, Si at 1.71 Å"}], "unpaired_electrons_tried_in_either_method": [1], "starts": {"HSE06": 3, "r²SCAN": 9}, "largest_force_ev_per_angstrom": 0.013, "relaxed_positions_of_atoms_that_moved_over_0.15_angstrom": {"N22": [6.98, 2.37, 9.99], "N25": [9.07, 1.86, 0.79], "N46": [8.64, 1.15, 8.65], "N58": [7.33, 10.38, 0.29], "B112": [8.19, 1.62, 10.05]}}, {"charge": "−1", "unpaired_electrons": 0, "lowest_of_the_charges_tried_at_fermi_levels": "above 1.27 eV", "formation_energy_in_r2scan_ev": 3.27, "correction_included_in_hse06_ev": 0.3, "bonds_of_the_added_B": "N at 1.37, N at 1.56, N at 1.63 Å", "unpaired_electrons_tried_in_either_method": [0], "starts": {"HSE06": 1, "r²SCAN": 7}, "largest_force_ev_per_angstrom": 0.02, "relaxed_positions_of_atoms_that_moved_over_0.15_angstrom": {"N25": [9.06, 1.88, 0.76], "N46": [8.69, 1.15, 8.63], "N58": [7.31, 10.31, 0.3], "B112": [8.11, 1.74, 9.96]}}]}